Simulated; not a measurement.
{"formula": "Ir4InB4", "space_group": "P4_2/n", "property": "electric field gradients and quadrupole couplings", "method": {"name": "r²SCAN", "program": "dft", "known_error": "These runs use's own PAW data, which differ from the ground state's."}, "notes": ["The gradients are for atoms at rest. Vzz is the tensor's principal value of largest size. A coupling is the size of eQVzz/h, for the isotope's tabulated quadrupole moment Q (Stone, IAEA, INDC(NDS)-0833, 2021).", "Spin–orbit coupling is left out, which can move the gradients at and beside Ir and In. In our tests it moved some heavy elements' by next to nothing, and Bi's in Bi₂Se₃ by over half."], "caution": "Some of these results are doubtful; see the notes after them.", "structure": {"origin_choice": 2, "cell": {"a": 7.578, "c": 4.057}, "sites": [["Ir", "8g", 0.0887, 0.6424, 0.6349], ["In", "2a", 0.25, 0.25, 0.25], ["B", "8g", 0.047, 0.917, 0.6373]], "relaxed_in": "r²SCAN", "starting_structure": "a calculated one from the Alexandria database"}, "values": {"sites": {"Ir": {"Vzz_1e21_V_per_m2": 16.9, "asymmetry": 0.83, "Vzz_axis": "at 53° to its shortest bond (to B)", "isotope": "191Ir", "quadrupole_coupling_size_MHz": 333, "highest_NQR_line_MHz": 185}, "In": {"Vzz_1e21_V_per_m2": 29.8, "asymmetry": 0.0, "isotope": "115In", "quadrupole_coupling_size_MHz": 556, "highest_NQR_line_MHz": 92.6}, "B": {"Vzz_1e21_V_per_m2": 1.65, "asymmetry": 0.36, "isotope": "11B", "quadrupole_coupling_size_MHz": 1.62, "highest_NQR_line_MHz": 0.826}}}, "ground_state": {"method": "r²SCAN", "program": "dft", "energy_above_hull_meV_per_atom": 55, "magnetic_order": "none"}, "notes_on_the_results": {"notes": ["By Löwdin's projections in the DFT code, Ir's d orbitals hold 7.86 electrons, and dxy + dx²−y² − (dxz + dyz)/2 − dz² is −0.23, with z along the axis of Vzz. These counts move charge from anions to cations, so they compare only between sites with like neighbours, and to about 0.03 electron. A positive imbalance makes Vzz more positive, but uneven p orbitals, which aren't counted, often outweigh it.", "The gradient at Ir is less sure than the known error says.", "At In and B, a coarser mesh of k-points may change the gradient by up to a quarter, or by 0.04 × 10²¹ V/m² where it is small.", "Where the asymmetry is near 1, Vzz's sign and axis say little."]}, "run_times": {"this_property": ["r²SCAN single point with electric field gradients (18 atoms, 784 k-points): 2.1 min on 4 vCPUs (Intel Xeon).", "r²SCAN single point with electric field gradients on a coarser k-mesh as a check (18 atoms, 400 k-points): 16 s on 4 vCPUs (Intel Xeon).", "r²SCAN single point (18 atoms, 400 k-points): 18 s on 16 vCPUs (Intel Xeon).", "Together these used 14 vCPU-minutes."]}}